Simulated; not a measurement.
{"formula": "CsTlCeBr6", "space_group": "P-31c", "property": "relaxed structure and formation energy", "method": {"name": "r²SCAN+rVV10", "program": "our DFT code", "known_error": "On compounds with a large volume per atom in our tests, it missed measured formation enthalpies by 0.06 eV per atom and volumes by 1.7% on average. Its competing phases and elements may have used any of our builds. Put on one zero, their energies agreed within 0.13 meV per atom in nine of ten, but about one magnetic run in fifty ended in another state."}, "notes": ["A learned potential took the relaxation's first steps, and DFT finished it. No distortion of lower symmetry was looked for, except any that an order of spins or orbitals brings, so the crystal may be unstable against one.", "The values with spin–orbit coupling rest on a further run, with no atom moved. All the others leave it out. In our tests on six compounds, our DFT code and VASP differed by 0.01 eV per atom on average in the coupling's effect on the formation energy.", "The hull is built from a list of measured and predicted phases of these elements, in the same method. Most of those were relaxed by a learned potential and then loosely by DFT, which in a few left the potential's cell as it was.", "Without spin–orbit coupling, which lowers free atoms of Tl, Pb, Bi and Po, the cohesive energy is too high.", "The formation energy is relative to bcc Cs, hcp Tl, fcc Ce and solid Br₂.", "Our list of phases has no other structure of this formula, so none was compared.", "r²SCAN leaves the 4f electron of trivalent Ce at the Fermi level, which can make an insulator a metal. A partly filled 4f shell has several states in r²SCAN, and a calculation can end in one that is up to 0.1 eV per atom above the lowest.", "Without spin–orbit coupling, the gap in r²SCAN+rVV10 of a halide of Tl or Pb is typically about 10% too narrow.", "With spin–orbit coupling a gap in r²SCAN+rVV10 is usually too narrow, so it needn't be nearer the real one than the gap without."], "caution": "Some of these results are doubtful; see the notes after them.", "structure": {"cell": {"a": 8.153, "c": 13.304}, "sites": [["Cs", "2b", 0, 0, 0], ["Tl", "2c", "1/3", "2/3", 0.25], ["Ce", "2d", "2/3", "1/3", 0.25], ["Br", "12i", 0.043, 0.4007, 0.6286]], "relaxed_in": "r²SCAN+rVV10", "before_relaxation": {"source": "a calculated one from the Alexandria database", "space_group": "P-31c", "cell": {"a": 8.212, "c": 14.646}, "sites": [["Cs", "2b", 0, 0, 0], ["Tl", "2c", "1/3", "2/3", 0.25], ["Ce", "2d", "2/3", "1/3", 0.25], ["Br", "12i", 0.0466, 0.3959, 0.6392]]}}, "values": {"formation_energy_eV_per_atom": -1.642, "energy_above_hull_meV_per_atom": 74, "cohesive_energy_eV_per_atom": 3.46, "band_gap_eV": 1.22, "gap_is_direct": true, "least_direct_gap_eV": 1.22, "density_g_per_cm3": 4.15, "volume_Å3_per_atom": 42.55, "magnetic_order": "none", "formation_energy_with_spin_orbit_eV_per_atom": -1.624, "band_gap_with_spin_orbit_eV": 1.11, "least_direct_gap_with_spin_orbit_eV": 1.11, "dimensions_of_bonding": 3, "is_polar": false, "nearest_neighbours_Å": {"Ce–Br": 2.79, "Tl–Br": 3.26, "Cs–Br": 3.55}, "neighbours": {"Cs": "6 Br at 3.55 Å [CsBr₆ octahedron, angles 81 to 99°]", "Tl": "6 Br at 3.26 Å [TlBr₆ octahedron, angles 71 to 98°]", "Ce": "6 Br at 2.79 Å [CeBr₆ octahedron, angles 85 to 95°]", "Br": "1 Ce at 2.79 Å, 1 Tl at 3.26 Å and 1 Cs at 3.55 Å"}, "lowest_mixture_of_other_formulas": [{"formula": "Cs2CeBr6", "space_group": "Fm-3m", "share_of_atoms": 0.5, "formation_energy_eV_per_atom": -1.992, "structure_is_by_analogy": true}, {"formula": "Tl2CeBr5", "space_group": "Pnma", "share_of_atoms": 0.333, "formation_energy_eV_per_atom": -1.604, "structure_is_from": "Alexandria"}, {"formula": "TlBr3", "space_group": "C2/m", "share_of_atoms": 0.111, "formation_energy_eV_per_atom": -0.577, "structure_is_by_analogy": true}, {"formula": "CeBr3", "space_group": "P6_3/m", "share_of_atoms": 0.056, "formation_energy_eV_per_atom": -2.185, "structure_is_from": "the Materials Project"}], "energy_above_that_mixture_meV_per_atom": 74}, "notes_on_the_results": {"notes": ["Through its 6 Br, Tl shares edges with 3 Ce. Through its 6 Br, Ce shares edges with 3 Tl. That count leaves out Cs.", "No moments survive from a start with parallel spins.", "The band gap is direct, at a point near k = (0.48, −0.19, 0.04). The conduction bands are as low at Γ, to within 0.01 eV. Here k is in the reciprocal axes of the conventional cell.", "Its Ce comes out tetravalent, with no moment, which is doubtful in a compound without N, O, F or Cl: in our tests Ce was trivalent in all 30 such compounds that had a gap and a measured structure, though most of their formulas ask for that. So the real crystal, if it exists, may have moments on Ce, and then a narrower gap or none, whatever the method's usual error."]}, "run_times": {"relaxation_and_ground_state": ["The learned potential PET-MAD, first guess at the structure, which DFT may not use (18 atoms): 15 s on 4 vCPUs (Intel Xeon).", "Our DFT code, r²SCAN+rVV10 single point, 2 runs (18 atoms): 20 s (12 k-points) and 52 s (18 k-points, spin-polarised) on 4 vCPUs (Intel Xeon).", "Our DFT code, r²SCAN+rVV10 relaxation, 2 runs (18 atoms): 11 s (75 k-points, 2 steps) and 19 s (18 k-points, 7 steps) on 16 vCPUs (Intel Xeon).", "Our DFT code, r²SCAN+rVV10 single point with band energies, 2 runs (18 atoms, 18 k-points): 21 s (bands at 33 k-points) and 29 s (bands at 22 k-points) on 16 vCPUs (Intel Xeon).", "Our DFT code, r²SCAN+rVV10+SOC single point with band energies, 2 runs (18 atoms, 12 k-points): 24 s (bands at 11 k-points) and 52 s (with a search for the band edges over many further k-points) on 16 vCPUs (Intel Xeon).", "Together these used 47 vCPU-minutes."]}}